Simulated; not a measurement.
{"material": "amorphous Si₀.₈La₀.₂O₁.₆₃N₀.₁₈ on GaN", "family": "amorphous insulators on GaN and silicon carbide", "design": {"channel": "GaN", "host": "Si", "guest": "La", "share": 0.2, "nitrogen": 0.1}, "what": "band alignment of amorphous Si₀.₈La₀.₂O₁.₆₃N₀.₁₈ on GaN(0001)", "method": "The line-up is the mean of 10 stacks in r²SCAN, and the insulator's edges are the median of 6 vibrating cells in dielectric-dependent PBE0. All were quenched with the learned potential PET-MAD. The channel's edges are HSE06's, with spin–orbit coupling. The code is our DFT code, but for the channel's lattice and spin–orbit shift and the permittivity, which are VASP's. The interfaces are abrupt, with no interlayer. A stack has a gap if r²SCAN gives it over 0.3 eV at its one k-point. The others are averaged in, and the barriers are unsound if they are the majority. The optical permittivity is from r²SCAN in VASP.", "check_against_measurements": {"summary": "Barriers for holes were compared with 18 photoemission values from three groups, mostly of simple oxides on GaN. A change of insulator within one group's values was 0.63 eV off, against 1.03 eV for predicting no change, but among the metal oxides alone it was hardly better than predicting no change. Barriers for electrons failed the same check (1.6 eV off, no better than no change), and oxynitrides, the interface's own dipole and the other properties are unchecked.", "properties": {"barrier for holes": {"bar": "missed, with an error in a change of 0.63 eV, where 0.5 was allowed and predicting no change gives 1.03", "least_change_taken_as_resolved": "0.65 eV"}}, "failed": {"barrier for electrons": "an error in a change of 1.63 eV, against a bar of 0.50 and 1.60 for predicting no change"}}, "known_limit": "Against 12 measured cases on GaN and SiC, ten of this method's conduction edges were within about 0.8 eV, as often high as low. MgO's was about 3 eV too low, and that of an oxide of Al and Ti 1.5 eV too high. So a change in the barrier for electrons between insulators was no better than predicting none.", "caveats": ["By our own rule, a cell is partly crystallised if its cations' strongest Bragg peak is over half a perfect crystal's. Glassy ones have 0.15 to 0.4 of it, and some lie between.", "The hybrid's gaps of these glasses can miss those of real films by about 2 eV either way. Silica's is 9.9 eV against a measured 8.9 (Afanas'ev and Stesmans, 2000), and MgO's barriers on GaN are 2.3 eV for holes and 0.1 for electrons, against a measured 1.2 and 2.8 (Supardan and colleagues, 2019)."], "against_photoemission": "This very pair wasn't compared. In the check's SiO₂ on GaN, the barrier for holes is within 0.1 eV of the median of 2 series of measurements (whose values span 1.2 eV). Nitrogen moves the valence edge, and this design may miss by another amount.", "percent_of_stacks_with_a_gap": 90.0, "channel_gap_ev": 3.154, "values": {"electron_barrier_ev": 2.979, "hole_barrier_ev": 1.345, "insulator_gap_ev": 7.478, "density_g_cm3": 3.183, "optical_permittivity": 2.675}, "standard_errors_of_sampling": {"electron_barrier_ev": 0.163, "hole_barrier_ev": 0.235, "insulator_gap_ev": 0.218, "density_g_cm3": 0.042, "optical_permittivity": 0.027}, "partly_crystallised_but_counted_with_the_rest": {"stacks": "0 of 10", "cells_of_the_glass": "0 of 6"}, "definitions": "The barrier for holes is the channel's valence edge less the insulator's, and that for electrons is the insulator's conduction edge less the channel's. By our own rule, the glass's valence edge passes over one filled level for every 20 anions, which in oxides usually puts it 0.2 to 0.7 eV under the highest, and with nitrogen can put it further. Its conduction edge passes over up to as many empty levels that are spread over fewer than ten atoms.", "run_times": ["r²SCAN and HSE06 on the channel's crystal in our DFT code (4 atoms): 11 s on 16 vCPUs (Intel Xeon).", "melt, quench and vibrations of the glass with PET-MAD, 6 runs (112 atoms): 2,209 to 2,926 s each on 4 vCPUs (AMD EPYC).", "r²SCAN relaxation of the glass in our DFT code, 6 runs (112 atoms): 128 to 378 s each on 16 vCPUs (AMD EPYC, Intel Xeon).", "levels of the glass in our DFT code, once with HSE06 and twice with dielectric-dependent PBE0, 6 runs (112 atoms): 214 to 426 s each on 16 vCPUs (AMD EPYC).", "melt and quench of the insulator on the channel with PET-MAD, 10 runs (289 atoms): 1,390 to 3,757 s each on 16 vCPUs (AMD EPYC).", "r²SCAN relaxation of the stack in our DFT code, 10 runs (379 atoms): 383 to 1,233 s each on 16 vCPUs (AMD EPYC, Intel Xeon)."]}